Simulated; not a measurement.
{"formula": "GdSb2", "space_group": "Cmce", "property": "Bader charges", "method": {"name": "r²SCAN+rVV10, with Bader's analysis of the density", "program": "our DFT code", "known_error": "In our tests on over 100 crystals, our DFT code's and VASP's mean charges of an element differed by 0.01 e in the median, and by about 0.3 e at most, in perchlorates, where our DFT code's match a calculation with all the electrons."}, "notes": ["Sites are numbered by element in the order of the structure's list, and are given only where an element's atoms differ by 0.05 e or more.", "A Bader charge is not an oxidation state: in a salt it's usually smaller, and in an alloy it also counts how the atoms share the space.", "Our own script averages the atoms' charges, and gives any maximum of the density on a bond between two like atoms of a non-metal or metalloid to those atoms.", "Electrons between the atoms, as in an electride, count as an atom's unless the density has a maximum there.", "The values leave out spin–orbit coupling."], "caution": "The crystal's structure or ground state is in some doubt; see the notes after the results.", "structure": {"cell": {"a": 6.162, "b": 6.027, "c": 18.042}, "sites": [["Gd", "8f", 0, 0.1435, 0.1104], ["Sb", "8e", 0.25, 0.3763, 0.25], ["Sb", "8f", 0, 0.1383, 0.4367]], "relaxed_in": "r²SCAN+rVV10", "starting_structure": "a calculated one from the Open Quantum Materials Database"}, "values": {"mean_charges_e": {"Gd": 1.54, "Sb": -0.77}, "charges_of_unlike_sites_e": {"Sb1": -0.54, "Sb2": -1.01}, "mean_basin_volumes_Å3": {"Gd": 19.0, "Sb": 32.4}}, "ground_state": {"method": "r²SCAN+rVV10", "program": "our DFT code", "energy_above_hull_meV_per_atom": 14, "magnetic_order": "antiferromagnetic"}, "notes_on_the_results": {"notes": ["The remaining notes are on the crystal's structure and ground state.", "r²SCAN+rVV10 can choose the wrong magnetic order in a metal."]}, "run_times": {"this_property": ["Our DFT code, r²SCAN+rVV10 single point with Bader charges (24 atoms, 128 k-points, spin-polarised): 4.0 min on 16 vCPUs (AMD EPYC)."]}}